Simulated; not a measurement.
{"formula": "Zn2TiO4", "space_group": "P4_322", "property": "effective masses", "method": {"name": "r²SCAN without spin–orbit coupling or phonons, as the bare bands' conductivity masses, averaged over each edge's carriers at 300 K", "program": "The DFT code and BoltzTraP2 26.3.1", "known_error": "In our tests against HSE06 with spin–orbit coupling, r²SCAN's mean masses were 8% off for the electrons of 12 semiconductors and 13% off for the holes of nine, which were mostly too light."}, "notes": ["A carrier's mass is the harmonic mean over directions.", "The distance to the next band is the least at one k-point, among the states within 0.1 eV of the edge.", "Values are capped at 50 mₑ. A heavier mass is only rough, and the interpolation's noise can make it far too light.", "The remaining notes are on the crystal's structure and ground state.", "The gap in r²SCAN is typically 20 to 30% too narrow, by our tests."], "structure": {"cell": {"a": 6, "c": 8.38}, "sites": [["Zn", "4a", 0, 0.2432, 0], ["Zn", "4c", 0.2533, 0.2533, 0.625], ["Ti", "4b", 0.5, 0.2377, 0], ["O", "8d", 0.0244, 0.2647, 0.2502], ["O", "8d", 0.2651, 0.4845, 0.0168]], "relaxed_in": "r²SCAN", "starting_structure": "a measured one from the Crystallography Open Database"}, "values": {"electron_mass_mₑ": 2.0, "electron_masses_by_direction_mₑ": {"in the ab plane": 2.4, "along c": 1.6}, "electron_density_of_states_mass_mₑ": 1.9, "effective_density_of_conduction_states_at_300_K_per_cm3": 6.7e+19, "conduction_bottom_at": "Γ", "distance_to_the_next_conduction_band_eV": 0.23, "hole_mass_mₑ": 2.2, "hole_masses_by_direction_mₑ": {"in the ab plane": 1.5, "along c": "over 50"}, "hole_density_of_states_mass_mₑ": 6.5, "effective_density_of_valence_states_at_300_K_per_cm3": 4.1e+20, "valence_top_at": "Γ", "distance_to_the_next_valence_band_eV": 0.0}, "ground_state": {"method": "r²SCAN", "program": "dft", "energy_above_hull_meV_per_atom": 12, "magnetic_order": "none"}, "notes_on_the_results": {"notes": ["Holes, whose edge lies at Γ: 1.49 mₑ in the ab plane and 55 along c, with a harmonic mean of 2.21. Their density-of-states mass, with all bands and valleys, is 6.48 mₑ. At the edge's own wavevector, the next band lies 0.01 eV lower. Among the states within 0.1 eV of the edge, that vertical distance falls to zero."]}, "run_times": {"this_property": ["r²SCAN single point with band energies, 5 runs (28 atoms, 36 k-points): from 13 s (bands at 30 k-points) to 2.0 min (bands at 320 k-points) on 16 vCPUs (AMD EPYC), summing to 6.4 min.", "BoltzTraP2, band interpolation and Boltzmann transport (28 atoms, 11 bands, 313 irreducible k-points): 5 s on 4 vCPUs (Intel Xeon).", "Together these used 1.7 vCPU-hours."]}}